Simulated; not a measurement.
{"material": "amorphous SiO₂/largely crystalline HfO₂ with an oxide layer of 75% Rb and 25% U", "family": "dipole layers between amorphous silica and largely crystalline hafnia", "design": {"dopant": "Rb", "codopant": "U", "share": 25}, "added_cations_1e14_per_cm2": {"Rb": 5.44, "U": 1.81}, "method": "Learned potentials made this structure. NEP89 quenched the two films, and PET-MAD relaxed them, and then, with every mass set to 25 u, melted the middle of the stack at 5000 K, held it at 3200 K for 4.5 ps, cooled it to 1400 K in 9 ps and then to 100 K, and relaxed it. r²SCAN at 500 eV (PAW, Γ point, dipole correction) then relaxed it for up to 12 steps, towards 0.12 eV/Å. Atoms tagged 0 stayed where the potentials put them, and those tagged 2 moved as one body. The undoped stacks' and crystalline oxides' values were calculated beforehand in the DFT code, with the same PAW files. A threshold shift is the vacuum step of a blank, which is the same stack with a layer of HfO₂, less this stack's.", "check_against_measurements": "This method missed its check: for six elements, differences between mean shifts were 0.32 V off, where 0.25 was allowed and predicting no change gives 0.44. That supports a large change's direction, and not its size. The other quantities are unchecked. No measured shift was compared for Rb. No measured shift was compared for U.", "limits": "There is no silicon channel, gate metal or fixed charge, and the layer was put at the interface by hand. The potentials have no explicit long-range electrostatics. PET-MAD's energies favour large dipoles more than r²SCAN's do, so it probably exaggerates differences between layers. The slab's free faces can set its gap. The melt's height is fixed by an assumed volume for each oxide, which the added thickness mostly repeats.", "note": "This is one small glass. Its step scatters from glass to glass by 0.6 to 1.2 V, depending on the layer, so only the mean of many is a prediction. A state's shares are as the DFT code divides it among the atoms, and another division would give other shares.", "zero_of_the_shifts": "The blank only adds HfO₂ to HfO₂, which should shift nothing, yet its vacuum step lies 0.26 ± 0.05 V from that of the stack with no layer, for an unknown cause. So the zero of these shifts is unsure by about that much, and those from the blank were mostly more negative than the measured ones.", "threshold_shift_of_all_cells_V": {"mean": -1.321, "standard_error": 0.109, "cells": 113, "mean_from_the_stack_with_no_layer": -1.048}, "r2SCAN": {"vacuum_step_hafnia_less_silica_eV": -1.006, "slab_gap_eV": 1.677, "highest_filled_state_shares": {"O": 0.94, "Si": 0.06, "Hf": 0.0, "Rb": 0.01, "U": 0.0}, "lowest_empty_state_shares": {"O": 0.08, "Si": 0.0, "Hf": 0.0, "Rb": 0.0, "U": 0.92}, "threshold_shift_V": -0.165, "largest_force_left_eV_per_angstrom": 0.066, "dopants": {"Rb": {"effective_coordination_number": 6.82, "oxygen_bond_angstrom": 2.976, "share_of_its_oxygens_on_Si": 0.59, "share_of_its_oxygens_on_Hf": 0.34}, "U": {"effective_coordination_number": 4.14, "oxygen_bond_angstrom": 1.997, "share_of_its_oxygens_on_Si": 0.1, "share_of_its_oxygens_on_Hf": 0.6}}, "Si_O_Si_bridges": 45, "oxygens_on_one_Si": 6, "O_O_bonds": 0}, "structure_from_the_learned_potentials": {"cell_angstrom": [10.5, 10.5, 29.0], "elements": "O O O O O Si Si O O O O O O O Si O O Si O O O Si Si Si Si O O Si O O O Si O Si O O O O O O O Si O O O Si O Si O O Si Si O O Si O Si O O Si Si O O O Si O Si O O Si O Si Hf Hf Hf Hf Hf O O O O Hf O O Hf O Hf Hf Hf O O O O Hf O Hf O O O O O O O O O O O O O O O Hf Hf O Hf O Hf O O O Hf O Hf O O O O Hf O Hf O Hf Hf Hf O O O O O O O O O Hf O O Rb Rb O O O O U O Rb O Rb Rb U O Rb", "tags": "11101111001111100001111010001011000001101101100001000001001011000110000121212121212221212211122211122221221121121221221211112211111121221221221111111111111111111", "positions_angstrom": [[2.9, 10.064, 12.843], [2.519, 10.125, 10.279], [2.253, 4.217, 9.651], [6.349, 4.383, 5.495], [6.984, 9.09, 8.885], [2.863, 8.712, 13.862], [3.07, 6.466, 11.737], [4.5, 6.868, 10.973], [3.03, 7.819, 5.847], [0.044, 4.913, 8.225], [10.274, 0.43, 9.565], [8.025, 5.457, 14.421], [8.717, 4.509, 12.059], [6.575, 5.754, 12.013], [2.082, 0.365, 11.66], [4.617, 9.996, 6.016], [5.6, 1.878, 5.501], [1.66, 4.864, 8.282], [2.139, 3.711, 7.249], [3.28, 7.27, 13.208], [7.043, 8.131, 11.288], [7.414, 4.756, 13.081], [2.606, 9.878, 8.678], [7.954, 4.515, 5.759], [6.1, 6.833, 10.915], [3.749, 8.804, 8.196], [10.024, 2.492, 7.181], [2.183, 3.877, 5.628], [4.459, 2.248, 9.983], [4.959, 3.397, 7.574], [1.744, 6.883, 11.056], [9.635, 3.489, 11.254], [3.728, 3.622, 5.199], [8.817, 10.15, 5.895], [9.662, 0.844, 5.164], [1.021, 2.878, 5.033], [1.15, 9.013, 8.194], [6.566, 3.485, 13.412], [6.484, 6.609, 9.286], [2.187, 6.271, 7.686], [0.633, 3.939, 11.58], [2.2, 3.661, 11.185], [5.723, 0.973, 7.974], [9.366, 8.509, 9.677], [0.501, 10.495, 11.967], [6.803, 7.678, 8.046], [1.872, 5.429, 5.22], [10.202, 9.527, 8.678], [5.679, 7.827, 6.877], [2.58, 2.954, 16.733], [5.149, 3.364, 5.947], [10.038, 2.383, 5.553], [9.385, 9.998, 7.396], [8.171, 4.303, 7.375], [5.798, 0.552, 6.392], [3.086, 0.868, 8.085], [9.48, 3.697, 8.123], [8.848, 3.365, 5.013], [9.383, 1.979, 11.751], [4.233, 8.568, 6.682], [7.891, 9.021, 10.229], [9.182, 3.352, 9.672], [7.244, 10.468, 6.012], [8.555, 5.945, 5.243], [9.135, 7.288, 5.962], [3.113, 4.75, 12.037], [4.422, 1.892, 8.47], [8.223, 7.359, 7.321], [0.26, 7.228, 6.14], [1.817, 6.752, 6.175], [8.934, 8.699, 5.16], [9.75, 0.559, 11.102], [1.017, 1.397, 23.551], [5.324, 4.778, 19.86], [3.612, 3.147, 22.466], [10.322, 8.559, 19.849], [8.86, 6.647, 22.443], [6.548, 5.306, 17.019], [2.496, 4.895, 22.17], [6.703, 8.182, 18.064], [7.74, 4.898, 22.158], [2.668, 9.99, 18.705], [4.983, 3.151, 23.939], [7.425, 10.141, 23.976], [6.277, 1.395, 23.562], [9.22, 5.246, 17.742], [3.613, 6.648, 22.463], [2.55, 3.358, 18.643], [8.858, 10.146, 22.442], [2.169, 3.144, 23.987], [3.842, 6.74, 20.294], [9.482, 6.705, 20.23], [0.631, 2.898, 18.968], [6.277, 4.896, 23.559], [10.227, 3.146, 23.918], [1.022, 4.894, 23.553], [3.223, 1.459, 18.96], [3.949, 9.16, 14.992], [6.111, 2.977, 19.372], [5.022, 1.403, 21.981], [5.022, 8.397, 21.979], [7.426, 6.647, 23.974], [2.168, 6.647, 23.98], [3.892, 9.941, 20.353], [7.742, 8.396, 22.155], [10.269, 1.4, 21.961], [8.945, 10.054, 20.287], [9.016, 3.217, 20.351], [10.27, 8.401, 21.963], [1.472, 5.228, 19.157], [2.314, 2.017, 11.588], [6.279, 8.394, 23.558], [0.708, 8.282, 16.427], [7.425, 3.148, 23.976], [1.021, 8.398, 23.55], [1.917, 6.77, 16.656], [3.61, 10.15, 22.462], [4.981, 10.15, 23.934], [6.878, 10.314, 16.55], [2.167, 10.147, 23.983], [5.426, 8.181, 19.824], [4.422, 1.806, 14.864], [5.041, 1.397, 19.907], [8.838, 1.22, 18.179], [10.228, 6.648, 23.917], [4.981, 6.648, 23.939], [4.112, 8.284, 18.148], [7.88, 9.991, 18.244], [3.792, 3.321, 20.407], [2.802, 6.57, 18.467], [1.382, 8.609, 14.542], [9.994, 4.84, 19.537], [8.858, 3.148, 22.443], [9.988, 1.462, 19.747], [2.494, 1.399, 22.168], [10.27, 4.895, 21.965], [1.604, 10.073, 16.9], [2.496, 8.4, 22.169], [5.02, 4.901, 21.98], [6.383, 6.446, 20.004], [10.225, 10.152, 23.916], [7.741, 1.396, 22.164], [9.466, 7.415, 15.723], [5.424, 8.989, 16.52], [0.946, 10.46, 19.707], [1.452, 1.489, 14.66], [5.579, 1.195, 12.345], [6.935, 2.568, 16.261], [1.549, 8.145, 18.906], [6.273, 10.294, 19.531], [4.189, 0.17, 17.127], [8.289, 10.306, 11.146], [2.925, 0.998, 15.679], [6.414, 7.581, 15.485], [4.343, 4.871, 14.866], [4.01, 4.916, 18.284], [6.45, 3.872, 9.825], [0.261, 3.966, 15.474], [7.866, 6.464, 16.458], [9.559, 8.76, 17.966], [10.048, 7.327, 12.58]]}, "structure_after_r2SCAN": {"cell_angstrom": [10.5, 10.5, 29.0], "elements": "O O O O O Si Si O O O O O O O Si O O Si O O O Si Si Si Si O O Si O O O Si O Si O O O O O O O Si O O O Si O Si O O Si Si O O Si O Si O O Si Si O O O Si O Si O O Si O Si Hf Hf Hf Hf Hf O O O O Hf O O Hf O Hf Hf Hf O O O O Hf O Hf O O O O O O O O O O O O O O O Hf Hf O Hf O Hf O O O Hf O Hf O O O O Hf O Hf O Hf Hf Hf O O O O O O O O O Hf O O Rb Rb O O O O U O Rb O Rb Rb U O Rb", "tags": "11101111001111100001111010001011000001101101100001000001001011000110000121212121212221212211122211122221221121121221221211112211111121221221221111111111111111111", "positions_angstrom": [[2.91, 10.161, 12.716], [2.494, 10.14, 10.217], [2.26, 4.155, 9.6], [6.349, 4.383, 5.495], [6.97, 9.096, 8.872], [2.783, 8.73, 13.603], [3.029, 6.442, 11.495], [4.494, 6.854, 10.83], [3.03, 7.819, 5.847], [0.044, 4.913, 8.225], [10.242, 0.449, 9.537], [7.825, 5.293, 14.377], [8.727, 4.561, 12.004], [6.527, 5.748, 11.959], [2.037, 0.42, 11.559], [4.617, 9.996, 6.016], [5.6, 1.878, 5.501], [1.66, 4.864, 8.282], [2.139, 3.711, 7.249], [3.121, 7.298, 12.921], [7.014, 8.132, 11.255], [7.354, 4.684, 12.947], [2.597, 9.886, 8.63], [7.954, 4.515, 5.759], [6.089, 6.827, 10.858], [3.749, 8.804, 8.196], [10.024, 2.492, 7.181], [2.183, 3.877, 5.628], [4.438, 2.213, 9.96], [4.959, 3.397, 7.574], [1.751, 6.765, 10.684], [9.626, 3.497, 11.229], [3.728, 3.622, 5.199], [8.817, 10.15, 5.895], [9.662, 0.844, 5.164], [1.021, 2.878, 5.033], [1.15, 9.013, 8.194], [6.567, 3.344, 13.058], [6.524, 6.587, 9.256], [2.187, 6.271, 7.686], [0.614, 3.985, 11.542], [2.173, 3.67, 11.133], [5.723, 0.973, 7.974], [9.359, 8.51, 9.674], [0.484, 10.489, 11.9], [6.803, 7.678, 8.046], [1.872, 5.429, 5.22], [10.202, 9.527, 8.678], [5.679, 7.827, 6.877], [2.552, 3.079, 16.236], [5.149, 3.364, 5.947], [10.038, 2.383, 5.553], [9.385, 9.998, 7.396], [8.171, 4.303, 7.375], [5.798, 0.552, 6.392], [3.078, 0.871, 8.023], [9.48, 3.697, 8.123], [8.848, 3.365, 5.013], [9.378, 1.992, 11.744], [4.233, 8.568, 6.682], [7.88, 9.021, 10.212], [9.169, 3.33, 9.658], [7.244, 10.468, 6.012], [8.555, 5.945, 5.243], [9.135, 7.288, 5.962], [3.094, 4.773, 11.944], [4.408, 1.888, 8.443], [8.223, 7.359, 7.321], [0.26, 7.228, 6.14], [1.817, 6.752, 6.175], [8.934, 8.699, 5.16], [9.724, 0.574, 11.075], [1.013, 1.586, 23.019], [5.352, 4.972, 19.254], [3.608, 3.336, 21.934], [10.291, 8.756, 19.341], [8.856, 6.836, 21.911], [6.524, 5.468, 17.062], [2.491, 5.084, 21.638], [6.709, 8.358, 17.643], [7.736, 5.087, 21.626], [2.651, 10.155, 18.188], [4.978, 3.34, 23.408], [7.42, 10.33, 23.444], [6.272, 1.584, 23.03], [9.23, 5.407, 17.331], [3.608, 6.838, 21.931], [2.536, 3.529, 18.13], [8.854, 10.336, 21.91], [2.165, 3.333, 23.455], [3.818, 6.921, 19.772], [9.471, 6.891, 19.726], [0.616, 3.094, 18.47], [6.273, 5.086, 23.028], [10.223, 3.335, 23.386], [1.017, 5.083, 23.021], [3.15, 1.63, 18.476], [3.909, 9.078, 14.695], [6.107, 3.133, 18.835], [5.018, 1.592, 21.449], [5.018, 8.586, 21.447], [7.422, 6.836, 23.442], [2.163, 6.836, 23.448], [3.875, 10.117, 19.828], [7.737, 8.585, 21.623], [10.265, 1.589, 21.429], [8.912, 10.249, 19.756], [9.003, 3.382, 19.831], [10.266, 8.59, 21.431], [1.485, 5.4, 18.73], [2.253, 2.045, 11.471], [6.274, 8.583, 23.026], [0.607, 8.371, 16.054], [7.421, 3.337, 23.444], [1.017, 8.587, 23.018], [1.841, 6.853, 16.174], [3.606, 10.339, 21.93], [4.977, 10.339, 23.402], [6.858, 10.427, 16.023], [2.162, 10.336, 23.452], [5.404, 8.36, 19.361], [4.312, 1.914, 14.365], [4.993, 1.595, 19.38], [8.869, 1.388, 17.617], [10.224, 6.837, 23.385], [4.977, 6.837, 23.407], [4.088, 8.428, 17.671], [7.85, 10.197, 17.736], [3.813, 3.522, 19.857], [2.772, 6.727, 17.967], [1.272, 8.7, 14.174], [10.036, 5.005, 19.132], [8.854, 3.337, 21.911], [9.979, 1.642, 19.215], [2.49, 1.588, 21.636], [10.265, 5.084, 21.433], [1.532, 10.232, 16.411], [2.492, 8.59, 21.638], [5.016, 5.09, 21.448], [6.36, 6.654, 19.598], [10.221, 10.342, 23.384], [7.736, 1.585, 21.633], [9.392, 7.442, 15.321], [5.395, 9.104, 16.104], [0.917, 10.617, 19.197], [1.342, 1.667, 14.218], [5.655, 0.981, 12.158], [6.834, 2.712, 15.875], [1.468, 8.308, 18.307], [6.244, 10.514, 18.997], [4.134, 0.313, 16.658], [8.266, 10.318, 11.113], [2.824, 1.119, 15.187], [6.339, 7.548, 15.19], [4.297, 4.954, 14.63], [3.961, 5.09, 17.72], [6.434, 3.824, 9.846], [0.169, 4.099, 15.076], [7.811, 6.572, 16.242], [9.482, 8.904, 17.474], [10.125, 7.213, 12.312]]}, "run_times": ["melt and quench of 2 cells with the learned potential PET-MAD, 64 runs (161 atoms): 2,244 to 7,553 s each on 4 vCPUs (AMD EPYC, Intel Xeon).", "r²SCAN relaxation, 122 runs (161 atoms): 326 to 2,683 s each on 16 vCPUs (AMD EPYC, Intel Xeon).", "HSE06 single point, 2 runs (161 atoms): 611 to 837 s each on 16 vCPUs (AMD EPYC)."]}